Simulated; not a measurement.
{"formula": "Cs2WF6", "space_group": "P-3m1", "property": "orbital make-up of the electronic states", "method": {"name": "r²SCAN+U (U = 3 eV on W), with Löwdin's projections of the states", "program": "our DFT code", "known_error": "In our tests on eleven compounds of Cr to Ni, VASP's U, which acts on other orbitals than our DFT code's, gave the d states 1 to 9 points more of the valence edge, in one made the lowest empty state another band's, and moved the d states' centre up by up to 0.4 eV and the anion's p down by up to 0.6 in the five where those were compared, while another choice of orbitals often changes a share by 10 to 60% of itself."}, "notes": ["Our DFT code projects the states on free atoms' orbitals, made orthogonal by Löwdin's method, and our own script averages over energy, so counts and shares are approximate.", "A shell's centre is the mean energy of the middle 80% of its filled states, over all its element's atoms, and its marks are the means around their 10% and 90% points. Its count includes its share of the bonds, so a formally empty shell has one too.", "What a shell has below the lowest energy that is counted, as in the 2s bands of N, O and F, is left out, so its count can be short.", "Energies are from the valence-band top, and states are counted down to −12 eV, or −17 for Cs 5p. A shell may have gaps between its marks, so its centre is a mean and needn't be a level. Weight in a distant band can pull a mark far out, and the centre too.", "The U lowers the filled states of the shell that it acts on and raises the empty ones, so these figures depend on its size.", "The shares of the highest filled and the lowest empty state are means over any states that are degenerate with them. Those within 0.3 eV can differ, since a flatter band nearby can outweigh that state.", "The rest of the states lies in shells that aren't named, such as most elements' outer s, or in no orbital, as between the atoms. Most metals' empty p shells aren't projected on, so their neighbours' counts and shares take in part of that weight.", "The empty d shell of Cs isn't projected on, so the other atoms' shares take in part of that weight.", "These states are calculated without spin–orbit coupling, which would split Cs 5p and W 5d.", "The remaining notes are on the crystal's structure and ground state.", "The gap in r²SCAN+U may be too narrow, but a U on Mo or W can also open a gap in a crystal that is really a metal.", "The magnetic orders were compared without spin–orbit coupling, which is strong on W, and can change which is lowest.", "r²SCAN+U can choose the wrong magnetic order, or give one to a crystal that really has none."], "caution": "The crystal's structure or ground state is in some doubt; see the notes after the results.", "structure": {"cell": {"a": 6.288, "c": 5.029}, "sites": [["Cs", "2d", "1/3", "2/3", 0.2978], ["W", "1a", 0, 0, 0], ["F", "6i", 0.15, 0.85, 0.7765]], "relaxed_in": "r²SCAN+U (U = 3 eV on W)", "starting_structure": "a calculated one, made by putting other elements into a structure from the Materials Project or the Crystallography Open Database and relaxing it with the learned potential PET-OMat"}, "values": {"filled_shells": {"Cs 5p": {"electrons_per_atom": 6.0, "centre_eV": -7.55, "lower_mark_eV": -8.0, "upper_mark_eV": -5.9}, "W 5d": {"electrons_per_atom": 3.3, "centre_eV": -3.96, "lower_mark_eV": -7.0, "upper_mark_eV": 0.0}, "F 2p": {"electrons_per_atom": 5.6, "centre_eV": -4.82, "lower_mark_eV": -6.6, "upper_mark_eV": -3.9}}, "shares_within_0.3_eV_of_the_valence_band_top_percent": {"W 5d": 62, "F 2p": 35, "the rest": 2}, "shares_within_0.3_eV_of_the_conduction_band_bottom_percent": {"W 5d": 78, "F 2p": 18, "the rest": 4}, "shares_of_the_highest_filled_state_percent": {"W 5d": 62, "F 2p": 36, "the rest": 1}, "shares_of_the_lowest_empty_state_percent": {"W 5d": 76, "F 2p": 18, "the rest": 6}, "other_spins_edge_below_the_valence_band_top_eV": 3.81, "other_spins_edge_above_the_conduction_band_bottom_eV": 0.89, "top_and_bottom_have_opposite_spins": false}, "ground_state": {"method": "r²SCAN+U", "program": "our DFT code", "energy_above_hull_meV_per_atom": 0, "magnetic_order": "ferromagnetic", "kind_of_order_is_decided_in_this_method": false}, "notes_on_the_results": {"notes": ["The highest energy at which Cs 5p holds most of the states is −7.24 eV, and the next band begins 0.45 eV above that.", "The remaining notes are on the crystal's structure and ground state.", "The lowest calculated mixture of competing phases rests on the fitted energy of W, with which that metal's compounds are usually off by 0.1 eV for each of its atoms, and seldom by over 0.3. Alloys and other metal-rich compounds of W are left out in r²SCAN+U, and one of them might lower the mixture.", "The magnetic order is undecided, since the lowest states are too close to rank with confidence.", "The electrons with a U may settle in several states, and this is the lowest that a search found in this cell."]}, "run_times": {"this_property": ["Our DFT code, r²SCAN+U single point with density of states (9 atoms, 5×5×5 k-mesh, 1,100-point k-mesh for the density of states, spin-polarised): 18 s on 16 vCPUs (Intel Xeon)."]}}